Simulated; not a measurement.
{"formula": "TiRhSi", "space_group": "Pnma", "property": "vacancy", "of": {"defect": "Rh vacancy", "charge": 0}, "method": {"name": "r²SCAN supercell, relaxed in a fixed cell", "program": "dft", "known_error": "In 25 pure metals the vacancy's energy was 0.3 eV from the measured one on average and up to 1.1 eV off; no alloy or metallic compound was checked, and of magnetic compounds only two oxides, whose O vacancies were 0.3 and 0.9 eV too high."}, "notes": ["It is in a supercell of 48 atoms that repeats every 9.6 Å.", "In the compound the chemical potential of Rh is at most its element's, and wherever it is lower, the vacancy costs less by as much."], "caution": "The crystal's structure or ground state is in some doubt; see the notes after the results.", "values": {"formation_energy_with_its_atom_put_in_its_element_eV": 3.04, "the_same_with_no_atom_moved_eV": 3.35, "element_as": "fcc Rh (space group Fm-3m)", "change_of_net_moment_muB": 0.0}, "structure": {"cell": {"a": 6.258, "b": 3.804, "c": 7.222}, "sites": [["Ti", "4c", 0.0238, 0.25, 0.1838], ["Rh", "4c", 0.1515, 0.25, 0.5648], ["Si", "4c", 0.269, 0.25, 0.8797]], "relaxed_in": "r²SCAN", "starting_structure": "a calculated one from the Materials Project"}, "ground_state": {"method": "r²SCAN", "program": "dft", "energy_above_hull_meV_per_atom": 0, "magnetic_order": "none"}, "notes_on_the_results": {"notes": ["Relaxing moves the nearest atoms: 4 Si by 0.04 to 0.21 Å inwards; 2 Rh by 0.04 Å outwards; 2 Ti by 0.04 Å inwards.", "A learned potential (PET-OMat) gave DFT its first guess, and found no other low minimum by pushing the atoms around this vacancy.", "The remaining notes are on the crystal's structure and ground state.", "Learned potentials relaxed some other structures of this formula and put them higher, and DFT didn't calculate them, so one may still be lower."]}, "run_times": {"this_property": ["The learned potential PET-OMat, relaxations of a supercell with a vacancy (47 atoms, 1 defect position): 23 s on 16 vCPUs (AMD EPYC).", "r²SCAN relaxation in a fixed cell, 2 runs (3×3×3 k-mesh): 64 s (48 atoms, 5 steps) and 2.2 min (47 atoms, 6 steps) on 4 vCPUs.", "r²SCAN single point, 5 runs: from 10 s (12 atoms, 108 k-points) to 4.5 min (47 atoms, 3×3×3 k-mesh, spin-polarised) on 4 vCPUs (Intel Xeon 6975P-C), summing to 10 min.", "r²SCAN single point (47 atoms, 6×6×6 k-mesh): 6 s on one H100 GPU.", "Together these used 61 vCPU-minutes and 6 s of an H100.", "Its runs, timed or not, include those on the perfect crystal, but not any shared ones behind its element's energy."]}}